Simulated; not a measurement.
{"formula": "Ca2Ga2Si", "space_group": "C2/m", "property": "orbital make-up of the electronic states", "method": {"name": "r²SCAN, with Löwdin's projections of the states", "program": "our DFT code", "known_error": "In our tests on 61 crystals, our DFT code and VASP agreed within 0.05 eV on a centre and 1 point on a share nine times in ten, but another choice of orbitals often changes a share by 10 to 60% of itself, and typically moves a centre by 0.1 eV, or by 0.3 for an early metal's d and 0.7 for a metal's p."}, "notes": ["Our DFT code projects the states on free atoms' orbitals, made orthogonal by Löwdin's method, and our own script averages over energy, so counts and shares are approximate.", "A shell's centre is the mean energy of the middle 80% of its filled states, over all its element's atoms, and its marks are the means around their 10% and 90% points. Its count includes its share of the bonds, so a formally empty shell has one too.", "Energies are from the Fermi level, and states are counted down to −17 eV. A shell may have gaps between its marks, so its centre is a mean and needn't be a level. Weight in a distant band can pull a mark far out, and the centre too.", "Densities of states are of both spins, and are converged to about 5%, except beside narrow peaks and in dips. Those at the Fermi level are averaged over about 0.1 eV, so beside a steep edge they take in its tail.", "The rest of the states lies in shells that aren't named, such as most elements' outer s, or in no orbital, as between the atoms. Most metals' empty p shells aren't projected on, so their neighbours' counts and shares take in part of that weight.", "The empty d shell of Ca is projected on for the shares, and not for the counts.", "The d shell of Ca is wide enough to take in part of the neighbours' states, so its weight at the Fermi level can be too high."], "structure": {"cell": {"a": 11.385, "b": 4.072, "c": 10.979, "beta": 114.23}, "sites": [["Ca", "4i", 0.1036, 0, 0.3987], ["Ca", "4i", 0.2901, 0, 0.8528], ["Ga", "4i", 0.033, 0, 0.9102], ["Ga", "4i", 0.3806, 0, 0.3868], ["Si", "4i", 0.4308, 0, 0.1871]], "relaxed_in": "r²SCAN", "starting_structure": "a calculated one from the Alexandria database"}, "values": {"filled_shells": {"Ga 4s": {"electrons_per_atom": 1.3, "centre_eV": -6.67, "lower_mark_eV": -9.8, "upper_mark_eV": -2.8}, "Ga 4p": {"electrons_per_atom": 2.8, "centre_eV": -2.55, "lower_mark_eV": -7.1, "upper_mark_eV": -0.6}, "Si 3p": {"electrons_per_atom": 3.4, "centre_eV": -3.08, "lower_mark_eV": -6.9, "upper_mark_eV": -1.2}}, "states_at_the_fermi_level_per_eV_per_atom": 0.23, "mean_states_per_eV_per_atom_in_ranges_from_the_fermi_level": {"−1.5 to 0 eV": 0.37, "−0.3 to 0 eV": 0.26, "0 to 0.3 eV": 0.28, "0 to 1.5 eV": 0.45}, "shares_at_the_fermi_level_percent": {"Ga 4p": 41, "Ca 3d": 39, "Si 3p": 12, "Ga 4s": 2, "the rest": 6}, "states_at_the_fermi_level_per_eV_per_atom_of_its_element": {"Ca 3d": 0.22, "Ga 4s": 0.012, "Ga 4p": 0.23, "Si 3p": 0.14}}, "ground_state": {"method": "r²SCAN", "program": "our DFT code", "energy_above_hull_meV_per_atom": 53, "magnetic_order": "none"}, "notes_on_the_results": {"notes": ["Within 1.5 eV of the Fermi level the density of states, per eV and atom and averaged over about 0.1 eV, is highest (0.59) at +1.45 eV. Within 1.5 eV of the Fermi level it is lowest (0.23) at the Fermi level."]}, "run_times": {"this_property": ["Our DFT code, r²SCAN single point with density of states, 2 runs (10 atoms, 10×10×10 k-mesh, 18×18×18 k-mesh for the density of states): 2.3 to 2.4 min each on 16 vCPUs (AMD EPYC).", "Of these, the runs added for the analysis of the shells (methods run: r²SCAN) used 37 vCPU-minutes.", "Of these, the runs added for the analysis of the Fermi level (methods run: r²SCAN) used 38 vCPU-minutes.", "A calculation may also rest on runs that weren't added for it."]}}